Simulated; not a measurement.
{"formula": "BaCu2P2", "space_group": "I4/mmm", "property": "plasma frequency and Fermi velocity", "method": {"name": "r²SCAN", "program": "The DFT code and BoltzTraP2 26.3.1", "known_error": "In our tests on 28 metals, its plasma frequencies missed the measured ones by 13% in the median and were mostly too high, most of all in the magnets Fe and FeSn, at 1.7 and 2.6 times the measured."}, "notes": ["BoltzTraP2 interpolated the bands from 528 irreducible k-points. The sums over the Fermi surface are at 300 K, without spin–orbit coupling. The plasma frequency is Drude's, unscreened. All electrons are taken to have one mean free path λ, which isn't calculated. Correlations that make electrons heavier are left out."], "caution": "The crystal's structure or ground state is in some doubt; see the notes after the results.", "structure": {"cell": {"a": 4.304, "c": 9.701}, "sites": [["Ba", "2a", 0, 0, 0], ["Cu", "4d", 0, 0.5, 0.25], ["P", "4e", 0, 0, 0.3744]], "relaxed_in": "r²SCAN", "starting_structure": "a calculated one from the Open Quantum Materials Database"}, "values": {"plasma_frequency_eV": 2.32, "rms_fermi_velocity_1e5_m_per_s": 5.52, "resistivity_times_mean_free_path_1e-16_ohm_m2": 52.6, "lowest_plasma_frequency_eV": 1.92, "highest_plasma_frequency_eV": 2.49, "resistivity_times_mean_free_path_along_best_axis_1e-16_ohm_m2": 47.3, "resistivity_times_mean_free_path_along_worst_axis_1e-16_ohm_m2": 67.8}, "ground_state": {"method": "r²SCAN", "program": "dft", "energy_above_hull_meV_per_atom": 77, "magnetic_order": "none"}, "notes_on_the_results": {"notes": ["The plasma frequency is 2.49 eV in the ab plane and 1.92 along c, with a root mean square of 2.32. On their own k-mesh, these sums have 0.12 states per eV and atom at the Fermi level.", "The resistivity times λ is 47.3 × 10⁻¹⁶ Ω m² in the ab plane and 67.8 along c, with a harmonic mean of 52.6.", "The remaining notes are on the crystal's structure and ground state.", "Started from a learned potential's guess instead, DFT relaxes the crystal into another form, with space group I4/mmm and 19.24 Å³ per atom, which is 55 meV per atom lower.", "Another structure of this formula, one built by analogy with a form of BaCu₂As₂, in space group I4/mmm too, with much the same sites but 7% larger in volume, lies 55 meV per atom below the crystal."]}, "run_times": {"this_property": ["r²SCAN single point with band energies, 4 runs (5 atoms, 512 k-points): from 20 s (bands at 89 k-points) to 30 s (bands at 320 k-points) on 4 vCPUs (Intel Xeon), summing to 1.7 min.", "r²SCAN single point with band energies (5 atoms, 512 k-points, bands at 528 k-points): 5 s on 16 vCPUs (AMD EPYC).", "BoltzTraP2, band interpolation and Boltzmann transport, 3 runs (5 atoms, 4 bands): from 5 s (89 irreducible k-points) to 6 s (210 irreducible k-points) on 4 vCPUs (AMD EPYC), summing to 16 s.", "Together these used 9.2 vCPU-minutes."]}}